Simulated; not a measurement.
{"formula": "TaO(PO4)", "space_group": "Pnma", "property": "Seebeck coefficient against doping and temperature", "of": {"carriers": "electrons"}, "method": {"name": "Boltzmann equation at a constant relaxation time, on r²SCAN's bands with spin–orbit coupling", "program": "The DFT code and BoltzTraP2 26.3.1", "known_error": "In our only tests with gaps over 1 eV in r²SCAN, on three oxides and TiCoSb, whose gaps reach 2.2 eV, it fell short of all 14 measured coefficients, typically by a third. Our checks add no k-points between the lines that a note describes, so a value can occasionally be off by several times what they show, above all where many bands cross near an edge, as in a supercell."}, "notes": ["Each mass is that of one parabolic band with as many electrons and the same conductivity or Seebeck coefficient.", "While one sign of carrier conducts, the coefficient depends on how the relaxation time changes with energy, and not on its length. The second set of values has scattering in proportion to the density of states, which in doped crystals missed measurements by more, nearly always falling short, and sometimes had the wrong sign.", "The highest power factor is sought among the dopings of 10¹⁷ to 10²¹ per cm³ that give the coefficient the carriers' own sign, and leave the Fermi level within 0.5 eV of the gap.", "Doping only moves the Fermi level in the static crystal's bands, which is crude at 10²¹ per cm³. Phonon drag and polarons are left out, and whether the crystal can be so doped or so heated isn't calculated.", "The remaining notes are on the crystal's structure and ground state.", "In a wide-gap oxide of Ti, V, Nb, Ta, Mo or W, the gap in r²SCAN is typically 0 to 15% below the measured edge of absorption, by our tests."], "caution": "Some of these results are doubtful; see the notes after them.", "values": {"net_doping_per_cm3": [1e+18, 1e+19, 1e+20, 1e+21], "seebeck_coefficient_microvolt_per_K": {"300 K": [-638, -441, -254, -78], "600 K": [-709, -511, -313, -110], "900 K": [-732, -534, -335, -129]}, "seebeck_coefficient_with_scattering_by_density_of_states_microvolt_per_K": {"300 K": [-552, -357, -186, -104], "600 K": [-695, -498, -306, -132], "900 K": [-736, -538, -341, -141]}, "seebeck_coefficient_by_axis_microvolt_per_K": {"a": {"300 K": [-533, -335, -142, 36], "600 K": [-601, -402, -204, -4], "900 K": [-644, -446, -248, -72]}, "b": {"300 K": [-646, -449, -260, -80], "600 K": [-712, -514, -316, -111], "900 K": [-734, -535, -336, -128]}, "c": {"300 K": [-548, -350, -158, 19], "600 K": [-617, -418, -221, -34], "900 K": [-693, -495, -301, -183]}}, "conductivity_over_relaxation_time_1e18_per_ohm_m_s": {"300 K": [0.027, 0.27, 2.6, 24], "600 K": [0.025, 0.25, 2.4, 23], "900 K": [0.023, 0.23, 2.3, 21]}, "conductivity_over_relaxation_time_by_axis_1e18_per_ohm_m_s": {"a": {"300 K": [0.0018, 0.017, 0.13, 0.25], "600 K": [0.00068, 0.0067, 0.059, 0.2], "900 K": [0.00039, 0.0039, 0.036, 0.18]}, "b": {"300 K": [0.074, 0.74, 7.4, 71], "600 K": [0.071, 0.71, 7.1, 68], "900 K": [0.067, 0.67, 6.7, 63]}, "c": {"300 K": [0.0042, 0.041, 0.34, 0.83], "600 K": [0.0018, 0.018, 0.16, 0.67], "900 K": [0.0012, 0.012, 0.11, 0.71]}}, "fermi_level_above_the_conduction_band_bottom_eV": {"300 K": [-0.12, -0.06, 0.01, 0.11], "600 K": [-0.3, -0.18, -0.06, 0.11], "900 K": [-0.49, -0.31, -0.13, 0.09]}, "conductivity_mass_in_electron_masses": {"300 K": [1.1, 1.1, 1.1, 1.2], "600 K": [1.1, 1.1, 1.2, 1.2], "900 K": [1.2, 1.2, 1.2, 1.3]}, "seebeck_mass_in_electron_masses": {"300 K": [3.1, 3.1, 3.3, 2.7], "600 K": [2.7, 2.7, 2.6, 2.0], "900 K": [2.1, 2.1, 2.1, 1.6]}, "highest_power_factor_over_relaxation_time_1e10_W_per_m_K2_s": {"300 K": 23, "600 K": 36, "900 K": 41}, "doping_at_that_power_factor_per_cm3": {"300 K": 4e+20, "600 K": 5e+20, "900 K": 5e+20}, "seebeck_coefficient_at_that_power_factor_microvolt_per_K": {"300 K": -152, "600 K": -180, "900 K": -189}, "gap_of_these_bands_eV": 3.5}, "structure": {"cell": {"a": 11.329, "b": 5.366, "c": 6.721}, "sites": [["Ta", "4c", 0.0625, 0.25, 0.1684], ["P", "4c", 0.346, 0.25, 0.9724], ["O", "4a", 0, 0, 0], ["O", "4c", 0.215, 0.25, 0.0295], ["O", "4c", 0.4186, 0.25, 0.1647], ["O", "8d", 0.1278, 0.5155, 0.3533]], "relaxed_in": "r²SCAN", "starting_structure": "a calculated one from the Materials Project"}, "ground_state": {"method": "r²SCAN", "program": "dft", "energy_above_hull_meV_per_atom": 0, "magnetic_order": "none"}, "notes_on_the_results": {"notes": ["The bands have a gap of 3.50 eV, against a gap of 3.56 eV without spin–orbit coupling.", "Within 0.3 eV of their bottom, the conduction bands have minima at Γ (one valley) and at the zone-boundary point k = (0.5, 0, 0) (one valley, 0.04 eV higher). Here k is in the reciprocal axes of the conventional cell. Valleys with a barrier of under 15 meV between them count as one. Where two bands cross, the interpolation can make the crossing look like a valley.", "The sums count the calculated bands' states within 1.2 eV of the band edges, with BoltzTraP2's limit on the Fermi function's argument (fd._FD_XMAX) set to 60. For the second set, our script finds the mean squared velocity at each energy in bins of 0.005 meV, on up to eight randomly shifted k-meshes.", "BoltzTraP2 interpolated the bands from 574 k-points that symmetry leaves distinct, and misses further points near the edges by about 1 meV. The crystal's lattice planes lie up to 11.3 Å apart, so each k-point near a band edge was put on a line of 16 across the zone, at right angles to those planes. As a check, the sums were repeated with lines of half as many, and with a Fourier series that is smoother from one line to the next, each time with other random shifts. That changes the given tables of Seebeck coefficients and conductivities by 3% or less, with a coefficient's size taken as at least 86 μV/K and at most 500.", "The values without an axis are for grains of all orientations side by side. It can conduct under 5% as well along a and along c as it does at best, so the coefficient there is of little use.", "The remaining notes are on the crystal's structure and ground state.", "The crystal's relaxation began in space group P2_1/m with 28 atoms in the primitive cell, and ended within 0.03 Å of the higher symmetry of space group Pnma."]}, "run_times": {"this_property": ["r²SCAN+SOC single point with band energies, 3 runs (28 atoms, 24 k-points): from 30 s (bands at 35 k-points) to 53 s (bands at 76 k-points) on 16 vCPUs (AMD EPYC), summing to 2.1 min.", "r²SCAN+SOC single point with band energies, 3 runs (28 atoms, 24 k-points): from 1.9 min to 5.7 min (both of those: bands at 140 k-points) on 16 vCPUs (Intel Xeon), summing to 13 min.", "BoltzTraP2, band interpolation and Boltzmann transport, 3 runs (28 atoms, 20 bands): from 16 s (293 irreducible k-points) to 24 s (574 irreducible k-points) on 4 vCPUs (AMD EPYC), summing to 61 s.", "BoltzTraP2, band interpolation and search for valleys (28 atoms, 20 bands, 161 irreducible k-points): 3 s on 4 vCPUs (AMD EPYC).", "Together these used 4.2 vCPU-hours."]}}